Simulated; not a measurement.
{"formula": "Y2IrO6", "space_group": "P2_1/c", "property": "electric field gradients and quadrupole couplings", "method": {"name": "r²SCAN", "program": "dft", "known_error": "These runs use the DFT code's usual PAW data, as the ground state did."}, "notes": ["The gradients are for atoms at rest. Vzz is the tensor's principal value of largest size. A coupling is the size of eQVzz/h, for the isotope's tabulated quadrupole moment Q (Stone, IAEA, INDC(NDS)-0833, 2021). A site's number counts its element's sites in the structure's order.", "Spin–orbit coupling is left out, which can move the gradients at and beside Ir. In our tests it moved some heavy elements' by next to nothing, and Bi's in Bi₂Se₃ by over half.", "The gradients are those of the magnetic state, whose order, uneven filling of the orbitals or slight distortion can give a site a gradient or an asymmetry that the structure's symmetry forbids. Where it makes a site's atoms differ, the largest is given. An NQR line leaves out the hyperfine field of that order, which would split it.", "The gradient at Ir depends on how its open d shell is filled, which spin–orbit coupling, left out here, can change. In our tests on four salts of Fe with nearly degenerate d orbitals, the splittings were mostly 1.6 to 3 times too large.", "The remaining notes are on the crystal's structure and ground state.", "The magnetic orders were compared without spin–orbit coupling, which is strong on Ir, and can change which is lowest.", "r²SCAN can choose the wrong magnetic order, or give one to a crystal that really has none."], "caution": "Some of these results are doubtful; see the notes after them.", "structure": {"cell": {"a": 5.304, "b": 5.824, "c": 8.869, "beta": 121.13}, "sites": [["Y", "4e", 0.2963, 0.0884, 0.7573], ["Ir", "2a", 0, 0, 0], ["O", "4e", 0.0809, 0.0678, 0.2321], ["O", "4e", 0.2326, 0.7229, 0.0841], ["O", "4e", 0.3506, 0.1664, 0.0524]], "relaxed_in": "r²SCAN", "starting_structure": "a calculated one from the Alexandria database"}, "values": {"sites": {"Y": {"Vzz_1e21_V_per_m2": -8.27, "asymmetry": 0.81}, "Ir": {"Vzz_1e21_V_per_m2": -8.1, "asymmetry": 0.38, "Vzz_axis": "towards a neighbouring O", "isotope": "191Ir", "quadrupole_coupling_size_MHz": 160, "highest_NQR_line_MHz": 81.9}, "O1": {"Vzz_1e21_V_per_m2": 6.57, "asymmetry": 0.42, "isotope": "17O", "quadrupole_coupling_size_MHz": 4.06, "highest_NQR_line_MHz": 1.18}, "O2": {"Vzz_1e21_V_per_m2": 7.52, "asymmetry": 0.54, "isotope": "17O", "quadrupole_coupling_size_MHz": 4.66, "highest_NQR_line_MHz": 1.33}, "O3": {"Vzz_1e21_V_per_m2": 6.32, "asymmetry": 0.45, "isotope": "17O", "quadrupole_coupling_size_MHz": 3.91, "highest_NQR_line_MHz": 1.13}}}, "ground_state": {"method": "r²SCAN", "program": "dft", "energy_above_hull_meV_per_atom": 38, "magnetic_order": "antiferromagnetic"}, "notes_on_the_results": {"notes": ["By Löwdin's projections in the DFT code, Ir's d orbitals hold 6.56 electrons, and dxy + dx²−y² − (dxz + dyz)/2 − dz² is −0.02, with z along the axis of Vzz. These counts move charge from anions to cations, so they compare only between sites with like neighbours, and to about 0.03 electron. A positive imbalance makes Vzz more positive, but uneven p orbitals, which aren't counted, often outweigh it.", "The gradient at Ir is less sure than the known error says.", "Where the asymmetry is near 1, Vzz's sign and axis say little.", "The remaining notes are on the crystal's structure and ground state.", "Without a U, the gap in r²SCAN of a compound with moments on an open d shell can be several times too narrow."]}, "run_times": {"this_property": ["r²SCAN single point with electric field gradients (18 atoms, 168 k-points, spin-polarised): 4.6 min on 4 vCPUs (Intel Xeon).", "r²SCAN single point (18 atoms, 168 k-points, spin-polarised): 36 s on 16 vCPUs (AMD EPYC).", "Together these used 28 vCPU-minutes."]}}